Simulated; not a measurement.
{"formula": "CsPbBr3", "space_group": "Pnma", "property": "the elastic constants, and the bulk, shear and Young's moduli", "method": {"name": "small strains, starting from the crystal as relaxed in PBE+D3", "program": "our DFT code", "run_in": "PBE+D3", "as_run": ["Our DFT code strained the relaxed crystal, in PBE+D3."], "in_general": "The cell is strained slightly along each independent direction, its atoms are relaxed, and the elastic constants are read from the stresses, in the ground state's own method and magnetic order. The moduli are Hill's means for a dense polycrystal at 0 K. They say how a perfect crystal gives at first, and nothing of when it yields or breaks. Our DFT code, VASP or ABINIT gives the forces and stresses, and our own scripts fit the constants to them. Outside our DFT code they also relax the atoms, and they correct VASP's stress for its cutoff."}, "notes": ["Our DFT code strained the relaxed crystal, in PBE+D3."], "structure": {"cell": {"a": 8.411, "b": 11.758, "c": 8.084}, "sites": [["Cs", "4c", 0.0631, 0.25, 0.4822], ["Pb", "4a", 0, 0, 0], ["Br", "4c", 0.491, 0.25, 0.5746], ["Br", "8d", 0.2002, 0.5383, 0.6963]], "relaxed_in": "PBE+D3", "starting_structure": "a measured one from the Crystallography Open Database"}, "values": {"bulk_modulus_in_GPa": 18, "shear_modulus_in_GPa": 6, "Young's_modulus_in_GPa": 17}, "notes_on_the_results": {"notes": ["Elastic constants in GPa (atoms relaxed under strains of about 1%, x along a and y in the plane of a and b): C₁₁ = 28.1, C₁₂ = 12.6, C₁₃ = 17.2, C₂₂ = 34.7, C₂₃ = 14.1, C₃₃ = 19.0, C₄₄ = 5.4, C₅₅ = 11.6, C₆₆ = 6.5.", "A polycrystal, by Hill's mean: bulk modulus 18.3 GPa, shear modulus 6.4 GPa, Young's modulus 17.1 GPa, Poisson's ratio 0.34."]}, "run_times": {"this_calculation": ["Our DFT code, PBE+D3 relaxation in a fixed cell for the elastic constants, 7 runs (20 atoms, 24 k-points): from 13 s (4 steps) to 50 s (5 steps) on 16 vCPUs (AMD EPYC), summing to 4.3 min."]}}